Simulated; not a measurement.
{"step": "NiCp(NO)* → Ni(cyclo[CCHCHCHCH])(NO)* + H*", "abbreviations": {"Cp": "cyclopentadienyl, C5H5"}, "face": "NiAl(100)", "about": "Part of a network of reactions for the thermal atomic layer deposition of NiAl on itself. The slab was cut from the crystal at rev-vdW-DF2's lattice (a = 2.881 Å), and is 8.6 Å thick, with its lowest 57% of atoms held and Al outermost. In rev-vdW-DF2 its surface energy is 26% above that of the lowest face that was tried, (110), at chemical potentials midway between those of the film's equilibria with its two neighbouring solids. In rev-vdW-DF2's tests of this slab with Cl, CO and an adatom, a finer k-mesh than the energies' moved an energy of adsorption by up to 0.02 eV (1.4%), a wider cell (where the site was the same) by 0.007 eV (0.4%), and more held layers by 0.03 eV (1.9%), where the percentages are of those energies' mean size.", "method": "Plane-wave PAW DFT in our DFT code. rev-vdW-DF2 made the structures and vibrations, from starts that learned potentials proposed, and r²SCAN+rVV10, optB88-vdW and RPBE are single points on those structures. optB88-vdW is close kin to rev-vdW-DF2, so their agreement shows little, and RPBE has no dispersion, so it binds large fragments too weakly. A star marks what is adsorbed. Each fragment is alone in its cell on a clean face, where a film that grows is crowded and rough. Energies are electronic, with no zero-point energy unless they say so. The slab is Al48Ni36, with its lowest 48 atoms held, in a cell of 1.00 nm² by 25 Å, with a dipole correction. Its k-mesh is 2×2 shifted for structures and 3×3 shifted for energies, which are extrapolated from a Gaussian smearing of 0.2 eV. Each energy had a search for lower electronic states. rev-vdW-DF2's also tested for a magnet, and the other methods have spin only where it found one. Wavenumbers are with the slab held still, so by the reduced mass the stretch of a bond to one of its atoms is too low, by up to about half where that atom is much the lighter. Reactants and products are each at their lowest found, and apart, from runs that aren't among those timed here. For a metal complex that any cycle doses, a whole silane, H2, O2, O3 and N2O, that is only among the forms in which it lands from the gas. Free molecules and solids were relaxed in rev-vdW-DF2 too, in cells and meshes of their own, and each method has one cutoff for them and the slab. Atoms count as bonded within 1.22 times the sum of their covalent radii plus 0.1 Å, and hollows of different stacking aren't told apart.", "search": "The learned potential PET-MAD began 18 scans and 40 guesses with the bonds half made, and refined the lowest, which it also tried at 24 other places. Another learned potential climbed from 32 copies of the lowest tops. DFT tried 1 of the lowest paths, and a lower one may exist. Moves between sites and conformers are taken to be faster than the step. One calculator jumped between all these structures, which is the likely cause of any warning on its trajectory's energy.", "known_errors": ["Against 15 barriers of small molecules on Ru, Rh, Ir and NiAl, derived from measurements (three are those of functionals that match molecular beams, one of them RPBE), the mean absolute error was 0.41 eV (46% of the mean size) in rev-vdW-DF2, 0.50 (55%) in r²SCAN+rVV10, 0.35 (39%) in optB88-vdW and 0.16 (18%) in RPBE. On average rev-vdW-DF2 put the 7 from the gas 0.56 eV (77%) too low, the 5 splittings on the surface 0.29 eV (31%) too low and the 3 recombinations 0.28 eV (22%) too high. In rev-vdW-DF2, 29 differences between them of over 0.2 eV (0.87 on average) were 58% off, and 86% had the right sign. So rev-vdW-DF2 missed our pass mark (0.2 eV and 25%, with differences under 50% off and 85% right in sign). RPBE met it. Trends between faces are barely tested. No measured case had a halogen, a precursor or a large ligand, or was on Mo or a silicide.", "In all 26 whole reactions that were checked against tabulated enthalpies (of metal halides, carbonyls and RuO₄), all four methods put the way from the gaseous precursor to the film too far uphill, by a mean 1.6 to 1.9 eV a molecule (47% to 57% of the mean size). Their spread doesn't show this error, and how it's shared among the steps is unknown.", "A random 162 steps were searched again on PET-MAD alone, about three times as hard and from another seed. In rev-vdW-DF2 its top was over 0.1 eV lower (about 14% of a typical barrier) in 24, and that much higher in 11. Only 10 of the lower ones were converged saddles that lead to the products, and those were at most 0.5 eV lower.", "As a test of the program alone, VASP made r²SCAN+rVV10 single points on the same structures for 1099 steps of smaller fragments without spin. Its barriers differed from our DFT code's by a mean 0.004 eV (0.6% of their mean size), and by at most 0.03."], "outcome": "The top is a saddle that was converged on DFT's forces, with a negative curvature along its mode. DFT relaxations from its two sides gave the structures before and after it. Those could stop at 0.05 eV/Å, so either may be a shelf and no true minimum.", "top_above_the_reactants_eV": {"rev-vdW-DF2": 1.23, "r²SCAN+rVV10": 1.46, "optB88-vdW": 1.2, "RPBE": 1.17, "range": "0.29 eV, 23% of their mean size (0.26 eV without RPBE)"}, "top_above_the_free_molecule_eV": {"rev-vdW-DF2": -2.6, "r²SCAN+rVV10": -2.74, "optB88-vdW": -2.84, "RPBE": -0.94, "range": "1.90 eV, 83% of their mean size (0.24 eV without RPBE)", "signs": "agree"}, "reaction_energy_eV": {"rev-vdW-DF2": -0.27, "r²SCAN+rVV10": -0.27, "optB88-vdW": -0.3, "RPBE": -0.3, "range": "0.03 eV, 11% of their mean size (0.03 eV without RPBE)", "signs": "agree"}, "rates": {"about": "By transition-state theory, at kT/h over the highest in free energy of the top and the two sides, with no tunnelling, diffusion or count of equivalent paths. Where two fragments meet, a constant is per site, and is to be multiplied by both coverages. The adsorbate's atoms vibrate harmonically on a rigid slab, with imaginary modes and those under 50 cm⁻¹ raised to that, which understates the entropy of what is loosely bound.", "°C": [200, 300, 400], "forward": {"rev-vdW-DF2_zero_point_change_to_the_top_eV": -0.18, "rev-vdW-DF2_prefactor_over_the_top_at_300_°C_per_s": "1.5e+13", "log10_rate_constant_per_s": {"rev-vdW-DF2": [1.9, 4.0, 5.4], "r²SCAN+rVV10": [-0.6, 1.9, 3.7], "optB88-vdW": [2.2, 4.2, 5.6], "RPBE": [2.5, 4.4, 5.8], "range": [3.1, 2.5, 2.1], "range_without_RPBE": [2.8, 2.3, 1.9]}}, "backward": {"rev-vdW-DF2_zero_point_change_to_the_top_eV": -0.07, "rev-vdW-DF2_prefactor_over_the_top_at_300_°C_per_s": "4.1e+12", "log10_rate_constant_per_s": {"rev-vdW-DF2": [-2.6, 0.1, 2.0], "r²SCAN+rVV10": [-5.1, -2.0, 0.2], "optB88-vdW": [-2.6, 0.1, 2.0], "RPBE": [-2.3, 0.3, 2.2], "range": [2.8, 2.3, 2.0], "range_without_RPBE": [2.5, 2.1, 1.8]}}, "from_the_gas": {"about": "Of an ideal gas that is trapped at every collision, and then either leaves or takes this step, on 15 sites a nm².", "collisions_per_site_and_s_at_10_Pa": [6500.0, 5900.0, 5500.0], "log10_chance_per_collision": {"rev-vdW-DF2": [0.0, 0.0, 0.0], "r²SCAN+rVV10": [0.0, 0.0, 0.0], "optB88-vdW": [0.0, 0.0, 0.0], "RPBE": [0.0, 0.0, 0.0], "range": [0.0, 0.0, 0.0], "range_without_RPBE": [0.0, 0.0, 0.0]}}}, "in_rev-vdW-DF2": {"apart": {"NiCp(NO)*": "Ni to 3 Al; C to 1 Al (×3); N to 1 Al; O to 1 Al", "Ni(cyclo[CCHCHCHCH])(NO)*": "Ni to 3 Al; C to 1 Al (×3); N to 1 Al; O to 1 Al", "H*": "H to 1 Al"}, "along_the_path": {"before": {"eV_against_the_top_on_the_structures_mesh": -1.16, "parting_C6–H7_Å": 1.1, "bonded": "Ni to 2 Al; C to 1 Al (×2); N to 2 Al; O to 1 Al"}, "top": {"eV_against_the_top_on_the_structures_mesh": 0.0, "parting_C6–H7_Å": 1.65, "bonded": "Ni to 2 Al; C to 1 Al (×2); H to 1 Al; N to 2 Al; O to 1 Al"}, "after": {"eV_against_the_top_on_the_structures_mesh": -1.01, "parting_C6–H7_Å": 3.42, "bonded": "Ni to 2 Al; C to 1 Al (×2); H to 1 Al; N to 2 Al; O to 1 Al"}}, "at_the_top": {"bonds_to_the_slab_Å": {"Ni1–Al(s)": [2.37, 2.41], "C4–Al(s)": [2.04], "C6–Al(s)": [2.0], "H7–Al(s)": [1.91], "N12–Al(s)": [1.91, 2.49], "O13–Al(s)": [1.81]}, "own_bonds_Å": {"Ni1–C2": 2.18, "C2–C4": 1.5, "C4–C6": 1.52, "C6–C8": 1.41, "Ni1–C10": 2.05, "C2–C10": 1.42, "C8–C10": 1.44, "Ni1–N12": 1.82, "N12–O13": 1.45}, "bader_charge_e": -3.76, "bader_charges_e": {"Ni1": -0.26, "C2": -0.14, "C4": -0.58, "C6": -0.61, "C8": -0.06, "C10": -0.13, "N12": -0.87, "O13": -0.93}, "work_function_eV": {"clean": 4.22, "with_it": 4.24}, "largest_move_of_a_slab_atom_Å": 0.19, "wavenumbers_cm-1": "1313i 84 118 138 171 176 194 208 218 231 294 339 394 489 543 567 652 722 746 754 758 787 829 845 862 908 944 966 1023 1035 1120 1178 1292 1321 1383 2883 3048 3070 3079", "structure_Å": "Ni1 0.00 0.00 1.89; C2 -2.00 0.23 2.71; H3 -2.30 -0.72 3.16; C4 -2.97 1.06 1.92; H5 -3.94 1.13 2.47; C6 -2.30 2.42 1.82; H7 -3.44 3.58 1.60; C8 -1.20 2.40 2.70; H9 -0.50 3.23 2.85; C10 -1.03 1.10 3.28; H11 -0.39 0.87 4.14; N12 1.65 -0.66 1.52; O13 1.54 -2.08 1.79; Al(s) 0.38 1.32 -0.04; Al(s) -1.15 -0.98 0.01; Al(s) -3.54 0.58 0.03; Al(s) -1.96 3.00 -0.06; Al(s) -4.35 4.48 0.18; Al(s) 2.82 -0.26 0.07; Al(s) 1.30 -2.68 0.11"}}, "doubts": ["Some of these results are doubtful; see the notes after them."], "notes_on_the_results": {"doubts": ["NiCp(NO)* has a ring that lies on the slab, and holds its Ni by only one carbon, so it's well on the way to splitting.", "Ni(cyclo[CCHCHCHCH])(NO)* has a ring that lies on the slab, and holds its Ni by only one carbon, so it's well on the way to splitting.", "On PET-MAD the molecule broke as it landed in 32 of 112 tries, so it probably also has a faster way to split than this one."]}, "run_times": ["a search for a fragment's poses with the learned potential PET-MAD (97 atoms): 1,179 s on 16 vCPUs (Intel Xeon).", "a search for a step's saddles with the learned potential PET-MAD (97 atoms): 1,027 s on 16 vCPUs (Intel Xeon).", "rev-vdW-DF2 search for a saddle and its ends in our DFT code, with the learned potential PET-MAD choosing the steps (97 atoms): 408 s on 16 vCPUs (Intel Xeon).", "rev-vdW-DF2 relaxation of a slab in our DFT code (84 atoms): 53 s on 16 vCPUs (Intel Xeon).", "rev-vdW-DF2 single point on a slab in our DFT code, with a search for lower electronic states, 3 runs (84 to 97 atoms): 25 to 516 s each on 16 vCPUs (AMD EPYC, Intel Xeon).", "r²SCAN+rVV10 single point on a slab in our DFT code, with a search for lower electronic states, 2 runs (84 to 97 atoms): 154 to 214 s each on 16 vCPUs (Intel Xeon).", "optB88-vdW single point on a slab in our DFT code, with a search for lower electronic states, 2 runs (84 to 97 atoms): 37 to 45 s each on 16 vCPUs (AMD EPYC).", "RPBE single point on a slab in our DFT code, with a search for lower electronic states, 2 runs (84 to 97 atoms): 40 to 58 s each on 16 vCPUs (AMD EPYC, Intel Xeon).", "searches for saddles and their ends with a learned potential, and not DFT (97 atoms): 25 s on one shared H100.", "rev-vdW-DF2 force constants of an adsorbate by finite differences in our DFT code, 3 runs (97 atoms): 320 to 2,002 s each on 16 vCPUs (AMD EPYC, Intel Xeon)."]}